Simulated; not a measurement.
{"formula": "CoSn", "space_group": "C2/m", "property": "electric field gradients and quadrupole couplings", "method": {"name": "r²SCAN", "program": "dft", "known_error": "In our tests on 74 crystals, none a known magnet or with a U, 83 quadrupole couplings lay typically 10% from the measured ones, but small ones can be far off, and in four salts with nearly degenerate d orbitals Fe's Mössbauer splittings were mostly 1.6 to 3 times too large."}, "notes": ["The gradients are for atoms at rest. Vzz is the tensor's principal value of largest size. A coupling is the size of eQVzz/h, for the isotope's tabulated quadrupole moment Q (Stone, IAEA, INDC(NDS)-0833, 2021). A site's number counts its element's sites in the structure's order.", "Spin–orbit coupling is left out, which can move the gradients at and beside Sn. In our tests it moved some heavy elements' by next to nothing, and Bi's in Bi₂Se₃ by over half.", "The gradients are those of the magnetic state, whose order, uneven filling of the orbitals or slight distortion can give a site a gradient or an asymmetry that the structure's symmetry forbids. Where it makes a site's atoms differ, the largest is given. An NQR line leaves out the hyperfine field of that order, which would split it.", "The remaining notes are on the crystal's structure and ground state.", "r²SCAN puts the magnetic metals Cr, Fe and Co too low in energy beside many of their compounds, so one that has been made can seem unstable, most of all where that element is among its competing phases. r²SCAN puts grey tin, the reference for Sn, about 0.1 eV per atom too far below white tin, the metal (against the real difference in Mehl et al., arXiv:2010.07168). So a metal's formation energy can be about 0.1 eV too high for each Sn atom, as our fit to measured intermetallics also finds, with a wide scatter. That changes its energy above the hull only where elemental Sn is a competing phase.", "r²SCAN can give a metal moments that are too large, or that the real one lacks, and can choose the wrong order."], "caution": "Some of these results are doubtful; see the notes after them.", "structure": {"cell": {"a": 12.673, "b": 4.082, "c": 5.228, "beta": 102.58}, "sites": [["Co", "2a", 0, 0, 0], ["Co", "2c", 0, 0, 0.5], ["Co", "4i", 0.2122, 0, 0.3616], ["Sn", "4i", 0.1772, 0, 0.8367], ["Sn", "4i", 0.4278, 0, 0.7072]], "relaxed_in": "r²SCAN", "starting_structure": "a calculated one from the Alexandria database"}, "values": {"sites": {"Co1": {"Vzz_1e21_V_per_m2": -2.73, "asymmetry": 0.98, "isotope": "59Co", "quadrupole_coupling_size_MHz": 27.7, "highest_NQR_line_MHz": 5.32}, "Co2": {"Vzz_1e21_V_per_m2": 6.58, "asymmetry": 0.33, "Vzz_axis": "at 55° to its shortest bond (to Sn)", "isotope": "59Co", "quadrupole_coupling_size_MHz": 66.8, "highest_NQR_line_MHz": 14.2}, "Co3": {"Vzz_1e21_V_per_m2": 3.89, "asymmetry": 0.31, "Vzz_axis": "towards a neighbouring Co", "isotope": "59Co", "quadrupole_coupling_size_MHz": 39.5, "highest_NQR_line_MHz": 8.38}, "Sn1": {"Vzz_1e21_V_per_m2": 17.1, "asymmetry": 0.35}, "Sn2": {"Vzz_1e21_V_per_m2": -19.0, "asymmetry": 0.06}}}, "ground_state": {"method": "r²SCAN", "program": "dft", "energy_above_hull_meV_per_atom": 90, "magnetic_order": "antiferromagnetic", "kind_of_order_is_decided_in_this_method": false}, "notes_on_the_results": {"notes": ["By Löwdin's projections, Co1's d orbitals hold 8.08 electrons, and dxy + dx²−y² − (dxz + dyz)/2 − dz² is +0.04, with z along the axis of Vzz; Co2's d orbitals hold 8.01 electrons, and dxy + dx²−y² − (dxz + dyz)/2 − dz² is +0.19, with z along the axis of Vzz; Co3's d orbitals hold 7.92 electrons, and dxy + dx²−y² − (dxz + dyz)/2 − dz² is +0.20, with z along the axis of Vzz. These counts move charge from anions to cations, so they compare only between sites with like neighbours, and to about 0.03 electron. A positive imbalance makes Vzz more positive, but uneven p orbitals, which aren't counted, often outweigh it.", "At Sn1 and Sn2, a coarser mesh of k-points may change the gradient by up to a quarter, or by 0.04 × 10²¹ V/m² where it is small.", "Where the asymmetry is near 1, Vzz's sign and axis say little.", "The remaining notes are on the crystal's structure and ground state.", "Another structure of this formula, one from the Materials Project in space group P6/mmm, lies 24 meV per atom below the crystal.", "The magnetic order is undecided, since the lowest states are too close to rank with confidence.", "In its magnetic order, a distortion strains the crystal by up to 0.6% and shifts atoms by up to 0.08 Å, which is averaged out in the structure that is given."]}, "run_times": {"this_property": ["r²SCAN single point with electric field gradients, 2 runs (16 atoms, spin-polarised): 2.2 min (350 k-points) and 4.5 min (756 k-points) on 16 vCPUs (AMD EPYC).", "r²SCAN single point (16 atoms, 384 k-points, spin-polarised): 3.2 min on 16 vCPUs (AMD EPYC).", "Together these used 2.6 vCPU-hours."]}}